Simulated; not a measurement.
{"formula": "AlVO4", "space_group": "C222_1", "property": "electric field gradients and quadrupole couplings", "method": {"name": "r²SCAN", "program": "dft", "known_error": "In our tests on 74 crystals, 83 quadrupole couplings of various elements lay typically 10% from the measured ones, and within 25% four times in five, though small ones can be far off."}, "notes": ["The gradients are for atoms at rest. Vzz is the tensor's principal value of largest size. A coupling is the size of eQVzz/h, for the isotope's tabulated quadrupole moment Q (Stone, IAEA, INDC(NDS)-0833, 2021). A site's number counts its element's sites in the structure's order.", "The remaining notes are on the crystal's structure and ground state.", "In our tests on thirteen oxides of pentavalent V, the gap in r²SCAN was from 13% narrower than the measured one to 30% wider, and more often wider."], "caution": "The crystal's structure or ground state is in some doubt; see the notes after the results.", "structure": {"cell": {"a": 7.933, "b": 7.932, "c": 7.922}, "sites": [["Al", "4a", 0.2389, 0, 0], ["V", "4b", 0, 0.2611, 0.25], ["O", "8c", 0.1115, 0.1377, 0.1153], ["O", "8c", 0.1344, 0.3848, 0.3618]], "relaxed_in": "r²SCAN", "starting_structure": "a calculated one from the Alexandria database"}, "values": {"sites": {"Al": {"Vzz_1e21_V_per_m2": 0.013, "asymmetry": 0.4, "Vzz_axis": "at 39° to its shortest bond (to O)", "isotope": "27Al", "quadrupole_coupling_size_MHz": 0.047, "highest_NQR_line_MHz": 0.014}, "V": {"Vzz_1e21_V_per_m2": 0.109, "asymmetry": 0.62, "isotope": "51V", "quadrupole_coupling_size_MHz": 0.136, "highest_NQR_line_MHz": 0.028}, "O1": {"Vzz_1e21_V_per_m2": 4.27, "asymmetry": 0.04, "isotope": "17O", "quadrupole_coupling_size_MHz": 2.64, "highest_NQR_line_MHz": 0.793}, "O2": {"Vzz_1e21_V_per_m2": 4.34, "asymmetry": 0.03, "isotope": "17O", "quadrupole_coupling_size_MHz": 2.69, "highest_NQR_line_MHz": 0.806}}}, "ground_state": {"method": "r²SCAN", "program": "dft", "energy_above_hull_meV_per_atom": 40, "magnetic_order": "none"}, "notes_on_the_results": {"notes": ["By Löwdin's projections, Al's p orbital along the axis of Vzz holds 0.37 electrons, and the two across it 0.37 each on average. These counts move charge from anions to cations, so they compare only between sites with like neighbours, and to about 0.03 electron. In our tests an imbalance of under 0.2 electron followed the gradient poorly.", "The remaining notes are on the crystal's structure and ground state.", "The crystal lies 40 meV per atom above another structure of this formula, one from the Materials Project in space group P-1."]}, "run_times": {"this_property": ["r²SCAN single point with electric field gradients (12 atoms, 150 k-points): 10 s on 4 vCPUs (AMD EPYC).", "r²SCAN single point (12 atoms, 150 k-points): 13 s on 4 vCPUs (AMD EPYC).", "Together these used 92 vCPU-seconds."]}}